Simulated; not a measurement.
{"formula": "ZnGeTeO6", "space_group": "P312", "property": "spin–orbit splittings at the band edges", "method": {"name": "r²SCAN with spin–orbit coupling", "program": "dft", "known_error": "In our tests on 11 semiconductors with no atom heavier than tellurium, r²SCAN's split-off energies were typically 5% under the measured ones (in Carrier and Wei, arXiv:cond-mat/0403409), while its gaps are usually too narrow, and its spin splittings have had only one test against measurement (Sakano et al., arXiv:1205.3005)."}, "notes": ["The bands, and so the gap, were made self-consistent with spin–orbit coupling, with no atom moved.", "Coordinates of k are in the reciprocal axes of the conventional cell.", "The remaining notes are on the crystal's structure and ground state.", "The gap in r²SCAN is typically 20 to 30% too narrow, by our tests."], "values": {"r²SCAN_gap_without_the_coupling_eV": 2.7, "r²SCAN_gap_with_the_coupling_eV": 2.7, "valence_top_at": "near k = (0.67, −0.33, 0.33)", "conduction_bottom_at": "Γ", "valence_spin_splitting_meV": 0, "conduction_spin_splitting_meV": 0, "conduction_spin_splitting_coefficient_α_eV_Å": "under 0.05"}, "structure": {"cell": {"a": 4.981, "c": 4.516}, "sites": [["Zn", "1a", 0, 0, 0], ["Ge", "1d", "1/3", "2/3", 0.5], ["Te", "1f", "2/3", "1/3", 0.5], ["O", "6l", 0.0047, 0.3598, 0.7306]], "relaxed_in": "r²SCAN", "starting_structure": "a calculated one, made by putting other elements into a structure from the Materials Project or the Crystallography Open Database and relaxing it with the learned potential PET-OMat"}, "ground_state": {"method": "r²SCAN", "program": "dft", "energy_above_hull_meV_per_atom": 9, "magnetic_order": "none"}, "notes_on_the_results": {"notes": ["Without the coupling, neither edge is a threefold level that lies clear of the other bands, so no split-off energy is given.", "Spins at the valence edge: the band's two branches lie within 1 meV of each other. The edge is a valley away from the k-points at which time reversal makes them meet, so it has no linear coefficient.", "Spins at the conduction edge: the band's two branches lie within 1 meV of each other. Near Γ they have no splitting that is linear in k, or one with a coefficient under 0.05 eV Å."]}, "run_times": {"this_property": ["r²SCAN+SOC single point with band energies (9 atoms, 5×5×5 k-mesh, with a search for the band edges over many further k-points): 10 s on 16 vCPUs (AMD EPYC)."]}}